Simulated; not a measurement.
{"series": "Knocking W, kicked with one shared ligand, off bare W(110), along the normal, after a modification (12 in the cell, or 14.2 per nm²)", "what_changes": "the modifier, and with it the site", "about": "These values are gathered from the members' own records, and the series may have further members that aren't given here. A pair of members is compared in the methods that have both. The methods disagree on it if two put it in opposite orders, each by more than any stated margin, and it's otherwise too close to tell if one is within that margin. Signs are counted likewise. A percentage is null where the mean size is within the margin. Agreement between methods doesn't show that they're right.", "quantities": [{"quantity": "the frozen removal energy, in eV", "methods_and_checks": ["In VASP, on few k-points. The energy to take the kicked atoms far away with every atom frozen, theirs and the slab's, as single points on the r²SCAN structure. The slab and the free atoms are each neutral, and each the lowest that a few starting spins led to. The other methods start from r²SCAN's electronic states, and only rVV10 has long-range dispersion. Nothing relaxes, so it's more than a desorption energy. It can't be measured."], "members": [{"member": "added Cl: WCl from atom 49, with 13 bonds to Cl and W", "r²SCAN": 9.51, "r²SCAN+rVV10": 10.17, "PBEsol": 10.9, "RPBE": 8.23}, {"member": "added F: WF from atom 50, with 13 bonds to F and W", "note": "Its own record lists doubts.", "r²SCAN": 9.21, "r²SCAN+rVV10": 9.74, "PBEsol": 10.33, "RPBE": 7.7}, {"member": "added H: WH from atom 30, with 14 bonds to H and W", "r²SCAN": 10.48, "r²SCAN+rVV10": 10.92, "PBEsol": 11.77, "RPBE": 9.5}], "agreement": {"margin": 0.1, "all methods": {"on_each_member's_sign": {"agree": 3, "disagree": 0}, "on_each_pair's_order": {"agree": 3, "disagree": 0}}, "r²SCAN+rVV10 against r²SCAN": {"on_each_member's_sign": {"agree": 3, "disagree": 0}, "on_each_pair's_order": {"agree": 3, "disagree": 0}, "mean_difference": 0.543, "mean_absolute_difference_as_percent_of_the_mean_size": 5.6, "mean_absolute_difference_in_changes_between_members_as_percent_of_their_mean_size": 17.3}, "PBEsol against r²SCAN": {"on_each_member's_sign": {"agree": 3, "disagree": 0}, "on_each_pair's_order": {"agree": 3, "disagree": 0}, "mean_difference": 1.27, "mean_absolute_difference_as_percent_of_the_mean_size": 13.0, "mean_absolute_difference_in_changes_between_members_as_percent_of_their_mean_size": 21.3}, "RPBE against r²SCAN": {"on_each_member's_sign": {"agree": 3, "disagree": 0}, "on_each_pair's_order": {"agree": 3, "disagree": 0}, "mean_difference": -1.26, "mean_absolute_difference_as_percent_of_the_mean_size": 12.9, "mean_absolute_difference_in_changes_between_members_as_percent_of_their_mean_size": 41.7}}}]}